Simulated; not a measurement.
{"formula": "Tl6CdI2Br6", "space_group": "Fm-3m", "property": "Bader charges", "method": {"name": "r²SCAN+rVV10, with Bader's analysis of the density", "program": "our DFT code", "known_error": "In our tests on over 100 crystals, our DFT code's and VASP's mean charges of an element differed by 0.01 e in the median, and by about 0.3 e at most, in perchlorates, where our DFT code's match a calculation with all the electrons."}, "notes": ["A Bader charge is not an oxidation state: in a salt it's usually smaller, and in an alloy it also counts how the atoms share the space.", "Our own script averages the atoms' charges, and gives any maximum of the density on a bond between two like atoms of a non-metal or metalloid to those atoms.", "The values leave out spin–orbit coupling.", "The remaining notes are on the crystal's structure and ground state.", "Without spin–orbit coupling, the gap in r²SCAN+rVV10 of a halide of Tl or Pb is typically about 10% too narrow.", "With spin–orbit coupling a gap in r²SCAN+rVV10 is usually too narrow, so it needn't be nearer the real one than the gap without."], "structure": {"cell": {"a": 13.351}, "sites": [["Tl", "24d", 0, 0.25, 0.25], ["Cd", "4a", 0, 0, 0], ["I", "8c", 0.25, 0.25, 0.25], ["Br", "24e", 0.2115, 0, 0]], "relaxed_in": "r²SCAN+rVV10", "starting_structure": "a calculated one, made by putting other elements into a structure from the Materials Project or the Crystallography Open Database and relaxing it with the learned potential PET-OMat"}, "values": {"mean_charges_e": {"Tl": 0.65, "Cd": 1.1, "I": -0.54, "Br": -0.65}, "mean_basin_volumes_Å3": {"Tl": 33.4, "Cd": 17.6, "I": 45.6, "Br": 38.9}}, "ground_state": {"method": "r²SCAN+rVV10", "program": "our DFT code", "energy_above_hull_meV_per_atom": 73, "magnetic_order": "none"}, "notes_on_the_results": {"notes": ["The basins leave out 9% of the cell, where the density is under 0.001 electrons per bohr³."]}, "run_times": {"this_property": ["Our DFT code, r²SCAN+rVV10 single point with Bader charges (15 atoms, 4×4×4 k-mesh): 48 s on 4 vCPUs (Intel Xeon)."]}}